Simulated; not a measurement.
{"formula": "Nb6Mo5Ge", "space_group": "Immm", "property": "Bader charges", "method": {"name": "r²SCAN, with Bader's analysis of the density", "program": "our DFT code", "known_error": "In our tests on over 100 crystals, our DFT code's and VASP's mean charges of an element differed by 0.01 e in the median, and by about 0.3 e at most, in perchlorates, where our DFT code's match a calculation with all the electrons."}, "notes": ["Sites are numbered by element in the order of the structure's list, and are given only where an element's atoms differ by 0.05 e or more.", "A Bader charge is not an oxidation state: in a salt it's usually smaller, and in an alloy it also counts how the atoms share the space.", "Our own script averages the atoms' charges, and gives any maximum of the density on a bond between two like atoms of a non-metal or metalloid to those atoms.", "Electrons between the atoms, as in an electride, count as an atom's unless the density has a maximum there."], "values": {"mean_charges_e": {"Nb": 0.64, "Mo": -0.57, "Ge": -1.01}, "charges_of_unlike_sites_e": {"Mo1": -0.62, "Mo2": -0.53, "Mo3": -0.57}, "mean_basin_volumes_Å3": {"Nb": 15.0, "Mo": 18.2, "Ge": 18.7}}, "structure": {"cell": {"a": 4.54, "b": 6.465, "c": 13.64}, "sites": [["Nb", "4g", 0, 0.2411, 0], ["Nb", "8l", 0, 0.2527, 0.3316], ["Mo", "2b", 0, 0.5, 0.5], ["Mo", "4i", 0, 0, 0.1686], ["Mo", "4j", 0.5, 0, 0.3393], ["Ge", "2c", 0.5, 0.5, 0]], "relaxed_in": "r²SCAN", "starting_structure": "a calculated one from the Alexandria database"}, "ground_state": {"method": "r²SCAN", "program": "our DFT code", "energy_above_hull_meV_per_atom": 69, "magnetic_order": "none"}, "run_times": {"this_property": ["Our DFT code, r²SCAN single point with Bader charges (12 atoms, 480 k-points): 16 s on 16 vCPUs (AMD EPYC)."]}}